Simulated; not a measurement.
{"formula": "KNaTlSb", "space_group": "F-43m", "property": "relaxed structure and formation energy", "method": {"name": "r²SCAN+rVV10", "program": "dft"}, "notes": ["A learned potential took the relaxation's first steps, and DFT finished it. No distortion of lower symmetry was looked for, except any that an order of spins or orbitals brings, so the crystal may be unstable against one.", "The hull is built from a list of measured and predicted phases of these elements, in the same method. Most of those were relaxed by a learned potential and then loosely by DFT, which in a few left the potential's cell as it was.", "Without spin–orbit coupling, which lowers free atoms of Tl, Pb, Bi and Po, the cohesive energy is too high.", "The formation energy is relative to bcc K, bcc Na, hcp Tl and rhombohedral Sb.", "Our list of phases has no other structure of this formula, so none was compared.", "With spin–orbit coupling a gap in r²SCAN+rVV10 is usually too narrow, so it needn't be nearer the real one than the gap without."], "caution": "Some of these results are doubtful; see the notes after them.", "structure": {"cell": {"a": 7.866}, "sites": [["K", "4a", 0, 0, 0], ["Na", "4c", 0.25, 0.25, 0.25], ["Tl", "4d", 0.75, 0.75, 0.75], ["Sb", "4b", 0.5, 0.5, 0.5]], "relaxed_in": "r²SCAN+rVV10", "before_relaxation": {"source": "a calculated one from the Alexandria database", "space_group": "F-43m", "cell": {"a": 7.99}, "sites": [["K", "4a", 0, 0, 0], ["Na", "4c", 0.25, 0.25, 0.25], ["Tl", "4d", 0.75, 0.75, 0.75], ["Sb", "4b", 0.5, 0.5, 0.5]]}}, "values": {"formation_energy_eV_per_atom": -0.369, "energy_above_hull_meV_per_atom": 75, "cohesive_energy_eV_per_atom": 2.17, "band_gap_eV": 0.32, "gap_is_direct": false, "least_direct_gap_eV": 1.21, "density_g_per_cm3": 5.3, "volume_Å3_per_atom": 30.42, "magnetic_order": "none", "formation_energy_with_spin_orbit_eV_per_atom": -0.364, "band_gap_with_spin_orbit_eV": 0.0, "states_at_fermi_level_with_spin_orbit_per_eV_per_atom": 0.01, "dimensions_of_bonding": 3, "is_polar": false, "nearest_neighbours_Å": {"K–Na": 3.41, "K–Tl": 3.41, "Na–Sb": 3.41}, "neighbours": {"K": "4 Na at 3.41 Å, 4 Tl at 3.41 Å and 6 Sb at 3.93 Å", "Na": "4 K at 3.41 Å, 4 Sb at 3.41 Å and 6 Tl at 3.93 Å", "Tl": "4 K at 3.41 Å, 4 Sb at 3.41 Å and 6 Na at 3.93 Å", "Sb": "4 Na at 3.41 Å, 4 Tl at 3.41 Å and 6 K at 3.93 Å"}, "lowest_mixture_of_other_formulas": [{"formula": "Na2TlSb", "space_group": "Pmmn", "share_of_atoms": 0.5, "formation_energy_eV_per_atom": -0.415, "structure_is_from": "OQMD"}, {"formula": "K6Tl2Sb3", "space_group": "C2/c", "share_of_atoms": 0.458, "formation_energy_eV_per_atom": -0.517, "structure_is_from": "the Materials Project"}, {"formula": "Tl", "share_of_atoms": 0.042}], "energy_above_that_mixture_meV_per_atom": 75}, "notes_on_the_results": {"notes": ["The values with spin–orbit coupling rest on a further run, with no atom moved. All the others leave it out. The states at the Fermi level that it has with the coupling are averaged over about 0.1 eV, and the mesh of k-points doesn't resolve so few.", "With a gap as narrow as this crystal's, r²SCAN+rVV10 can put the wrong valley lowest, as it does in Ge.", "No moments survive from a start with parallel spins.", "The band gap is indirect, from W to X. The least direct gap lies at a point near k = (0.36, 0.01, 0). Here k is in the reciprocal axes of the conventional cell.", "With spin–orbit coupling any gap is at most 0.03 eV.", "In r²SCAN+rVV10, a gap as narrow as this crystal's is often half the real one, or less."], "on_the_method": {"known_error": "On compounds with a large volume per atom in our tests, it missed measured formation enthalpies by 0.06 eV per atom and volumes by 1.7% on average. Its competing phases and elements may have used any of our builds. Put on one zero, their energies agreed within 0.13 meV per atom in nine of ten, but about one magnetic run in fifty ended in another state."}}, "run_times": {"relaxation_and_ground_state": ["The learned potential PET-MAD, first guess at the structure, which DFT may not use (4 atoms): 12 s on 4 vCPUs (AMD EPYC).", "r²SCAN+rVV10 single point, 3 runs (4 atoms): from 5 s (5×5×5 k-mesh) to 9 s (4×4×4 k-mesh, spin-polarised) on 4 vCPUs (Intel Xeon), summing to 21 s.", "r²SCAN+rVV10 relaxation (4 atoms, 6×6×6 k-mesh, 4 steps): 8 s on 4 vCPUs (Intel Xeon).", "r²SCAN+rVV10 single point with band energies, 3 runs (4 atoms, 6×6×6 k-mesh): from 8 s (bands at 23 k-points) to 13 s (bands at 47 k-points) on 4 vCPUs (Intel Xeon), summing to 29 s.", "r²SCAN+rVV10+SOC single point with band energies (4 atoms, 5×5×5 k-mesh, bands at 9 k-points): 14 s on 4 vCPUs (Intel Xeon).", "r²SCAN+rVV10+SOC single point with density of states (4 atoms, 11×11×11 k-mesh): 23 s on 16 vCPUs (Intel Xeon).", "Together these used 12 vCPU-minutes."]}}